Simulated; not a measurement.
{"formula": "Mn4Pd5Au", "space_group": "C2/m", "property": "altermagnetism and spin splitting", "method": {"name": "r²SCAN", "program": "dft", "known_error": "Its classing of a given order agreed with a second analysis for all 137 antiferromagnets in our tests, so it is as sure as the calculated order and structure."}, "notes": ["The values leave out spin–orbit coupling.", "The remaining notes are on the crystal's structure and ground state.", "r²SCAN can give a metal moments that are too large, or that the real one lacks, and can choose the wrong order.", "r²SCAN's large moments on Mn made several metals' volumes over 5% too large in our tests."], "values": {"is_altermagnet": false, "largest_spin_moment_within_a_sphere_μB": 4.18}, "structure": {"cell": {"a": 14.159, "b": 4.009, "c": 5.479, "beta": 104.45}, "sites": [["Mn", "4i", 0.2013, 0, 0.6095], ["Mn", "4i", 0.4022, 0, 0.1732], ["Pd", "2a", 0, 0, 0], ["Pd", "4i", 0.2046, 0, 0.1124], ["Pd", "4i", 0.3938, 0, 0.6749], ["Au", "2c", 0, 0, 0.5]], "relaxed_in": "r²SCAN", "starting_structure": "a calculated one from the Alexandria database"}, "ground_state": {"method": "r²SCAN", "program": "dft", "energy_above_hull_meV_per_atom": 15, "magnetic_order": "antiferromagnetic"}, "notes_on_the_results": {"notes": ["In the calculated order, spins are opposed in all of the Mn1–Mn1 pairs at 2.86 Å and in all of the Mn1–Mn2 pairs at 2.91 Å. An element's sites are numbered as they come in the structure. The real crystal's pattern can be another.", "It isn't an altermagnet, since a translation takes one spin's atoms to the other's, which makes the two spins' bands the same at every k-point. None of the orders that were searched is one."]}}